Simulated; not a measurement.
{"formula": "IrO2", "space_group": "P4_2/mnm", "property": "dilute substitutional solute", "of": {"solute": "Cu"}, "method": {"name": "r²SCAN supercell, relaxed in a fixed cell and corrected for its strain", "program": "dft", "known_error": "In pure non-magnetic metals, plain r²SCAN missed 22 measured heats of solution by 0.13 eV on average and up to 0.5, 32 changes of volume by 0.6 Å³ and up to 3.8, with transition metals' the worst, and 18 bindings with a vacancy by 0.07 eV and up to 0.2, and all three heats at saturation were 0.3 to 0.7 eV too high; no compound was checked."}, "notes": ["One atom of Cu took the place of one of Ir or O in a supercell of 72 atoms that repeats every 9.5 Å, and the atoms were relaxed in the fixed cell. Each of two unlike sites was calculated.", "No site between the atoms was calculated. Each relaxation kept its starting symmetry, so a lower form with less would have been missed. Zero-point motion and the entropy of vibrations are left out.", "The values leave out spin–orbit coupling."], "structure": {"cell": {"a": 4.487, "c": 3.162}, "sites": [["Ir", "2a", 0, 0, 0], ["O", "4f", 0.3087, 0.3087, 0]], "relaxed_in": "r²SCAN", "starting_structure": "a measured one from the Crystallography Open Database"}, "values": {"replaces": "Ir", "heat_of_solution_from_its_element_eV": 0.36, "chemical_potential_of_the_replaced_atom_for_that_heat_from_its_element_eV": -0.65, "heat_of_solution_at_saturation_eV": 0.8, "change_of_volume_Å3_per_solute_atom": -1.8, "solute_moment_μB": 0.8}, "ground_state": {"method": "r²SCAN", "program": "dft", "energy_above_hull_meV_per_atom": 0, "magnetic_order": "none"}, "notes_on_the_results": {"notes": ["Its heat of solution on Ir is 0.36 eV, counted from fcc Cu (space group Fm-3m). That is for the growth of the host that favours the solute most, with a chemical potential, counted from the element at 0 K, of −0.65 eV for Ir, in equilibrium with O₂ gas at 1000 K and 1 bar. It would be 3.44 eV on O, in the growth that favours each. At saturation the heat on Ir is 0.80 eV, with chemical potentials, counted from the elements at 0 K, of −0.44 eV for Cu and −0.65 eV for Ir, in equilibrium with O₂ gas at 1000 K and 1 bar and solid CuO from the Materials Project. The higher that is, the less dissolves.", "Relaxing moves the nearest atoms: 6 O by 0.03 Å outwards on average. By the cell's stress and the host's bulk modulus, each atom of Cu would shrink the crystal by 1.8 Å³, or 17% of a mean atom's volume. The Cu has a moment of 0.80 μB. A real solute's may fluctuate or be screened, which this calculation can't show, and its size and heat depend on it.", "The whole cell has a net moment of 2.8 μB."]}, "run_times": {"this_property": ["Choice of a supercell: 2 s on 16 vCPUs (AMD EPYC).", "r²SCAN single point, 7 runs: from 12 s (6 atoms, 2,160 k-points) to 7.6 min (72 atoms, 180 k-points, spin-polarised) on 16 vCPUs (AMD EPYC), summing to 18 min.", "r²SCAN relaxation in a fixed cell, 5 runs (72 atoms, 3×3×3 k-mesh): from 34 s (4 steps) to 2.4 min (12 steps) on 16 vCPUs (AMD EPYC), summing to 7.0 min.", "Together these used 6.6 vCPU-hours.", "Its runs, timed or not, include those on the perfect crystal, but not any shared ones behind its elements' energies and its competing phases."]}}